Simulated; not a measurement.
{"formula": "Sr2LaNbN4", "space_group": "Pmn2_1", "property": "relaxed structure and formation energy", "method": {"name": "r²SCAN", "program": "dft", "known_error": "On compounds other than oxides and halides in our tests, it missed measured formation enthalpies by 0.06 eV per atom and volumes by 1.6% on average. Its competing phases and elements may have used any of our builds. Put on one zero, their energies agreed within 0.13 meV per atom in nine of ten, but about one magnetic run in fifty ended in another state."}, "notes": ["A learned potential took the relaxation's first steps, and DFT finished it. No distortion of lower symmetry was looked for, except any that an order of spins or orbitals brings, so the crystal may be unstable against one.", "The hull is built from a list of measured and predicted phases of these elements, in the same method. Most of those were relaxed by a learned potential and then loosely by DFT, which in a few left the potential's cell as it was.", "In our tests the cohesive energies of 22 transition metals missed by 0.4 eV per atom on average, and a compound carries its elements' errors in proportion.", "A label such as N1 counts that element's sites, in the structure's order.", "Our list of phases has no other structure of this formula, so none was compared.", "The gap in r²SCAN is typically 20 to 30% too narrow, by our tests."], "values": {"formation_energy_eV_per_atom": -1.331, "energy_above_hull_meV_per_atom": 21, "cohesive_energy_eV_per_atom": 5.47, "band_gap_eV": 2.09, "gap_is_direct": false, "least_direct_gap_eV": 2.11, "density_g_per_cm3": 4.94, "volume_Å3_per_atom": 19.48, "magnetic_order": "none", "dimensions_of_bonding": 3, "is_polar": true, "nearest_neighbours_Å": {"Nb–N": 1.92, "La–N": 2.3, "Sr–N": 2.42}, "neighbours": {"Sr": "5 N (4 at 2.42 to 2.60 and 1 at 3.09 Å) [distorted SrN₅ trigonal bipyramid]", "La": "5 N (1 at 2.30, 3 at 2.50 and 1 at 3.18 Å), 2 Nb at 3.48 and 3.70 Å and 4 Sr (2 at 3.65 and 2 at 3.70 Å) [distorted LaN₅ trigonal bipyramid]", "Nb": "4 N (1 at 1.92, 1 at 1.97 and 2 at 1.99 Å), 2 La at 3.48 and 3.70 Å and 2 Sr at 3.50 Å", "N1": "1 Nb at 1.97 Å, 2 La at 2.50 and 3.18 Å and 2 Sr at 2.57 Å", "N2": "1 Nb at 1.92 Å, 1 La at 2.30 Å and 2 Sr at 2.42 Å", "N3": "1 Nb at 1.99 Å, 1 La at 2.50 Å and 3 Sr (1 at 2.59, 1 at 2.60 and 1 at 3.09 Å)"}, "shortest_distances_of_other_pairs_Å": {"Sr–Sr": 3.68}, "lowest_mixture_of_other_formulas": [{"formula": "Sr2NbN3", "space_group": "C2/c", "share_of_atoms": 0.75, "formation_energy_eV_per_atom": -1.292, "structure_is_from": "the Materials Project"}, {"formula": "LaN", "space_group": "I4mm", "share_of_atoms": 0.25, "formation_energy_eV_per_atom": -1.531, "structure_is_from": "our own calculations"}], "energy_above_that_mixture_meV_per_atom": 21}, "structure": {"cell": {"a": 7.767, "b": 7.113, "c": 5.64}, "sites": [["Sr", "4b", 0.2448, 0.1664, 0], ["La", "2a", 0, 0.3614, 0.494], ["Nb", "2a", 0, 0.6736, 0.9693], ["N", "2a", 0, 0.4047, 0.0546], ["N", "2a", 0, 0.6668, 0.6284], ["N", "4b", 0.2191, 0.8053, 0.0438]], "relaxed_in": "r²SCAN", "before_relaxation": {"source": "a calculated one from the Alexandria database", "space_group": "Pmn2_1", "cell": {"a": 7.802, "b": 7.093, "c": 5.739}, "sites": [["Sr", "4b", 0.246, 0.1681, 0], ["La", "2a", 0, 0.3589, 0.494], ["Nb", "2a", 0, 0.6724, 0.9736], ["N", "2a", 0, 0.4018, 0.0667], ["N", "2a", 0, 0.6634, 0.634], ["N", "4b", 0.2202, 0.8054, 0.0499]]}}, "notes_on_the_results": {"notes": ["Through its 5 N, Sr shares edges with 2 Sr, 2 La and 1 Nb, and corners with 4 Sr (Sr–N–Sr 96 to 166°), 2 La and 3 Nb. Through its 5 N, La shares edges with 4 Sr and 1 Nb, and corners with 4 Sr, 2 La (La–N–La 167°) and 3 Nb. Through its 4 N, Nb shares edges with 2 Sr and 1 La, and corners with 6 Sr and 3 La.", "The formation energy is relative to fcc Sr (ferromagnetic in r²SCAN, unlike the real metal; the moments lower that metal by about 8 meV per Sr atom), double hcp La, bcc Nb and N₂ molecules.", "The LaN in the mixture lies 12 meV per atom below a measured form, which is in space group Fm-3m (COD 1537959).", "No moments survive from a start with parallel spins.", "The band gap is indirect, from Γ to the zone-boundary point k = (0, 0.5, 0). The least direct gap lies at the zone-boundary point k = (0, 0.5, 0). Here k is in the reciprocal axes of the conventional cell."]}, "run_times": {"relaxation_and_ground_state": ["The learned potential PET-MAD, first guess at the structure, which DFT may not use (16 atoms): 13 s on 4 vCPUs (AMD EPYC).", "r²SCAN single point, 2 runs (16 atoms): 26 s (36 k-points, spin-polarised) and 28 s (120 k-points) on 4 vCPUs (AMD EPYC).", "r²SCAN relaxation (16 atoms, 36 k-points, 6 steps): 31 s on 4 vCPUs (AMD EPYC).", "r²SCAN single point with band energies (16 atoms, 36 k-points, bands at 55 k-points): 16 s on 16 vCPUs (AMD EPYC).", "r²SCAN single point with band energies (16 atoms, 36 k-points, bands at 8 k-points): 17 s on 4 vCPUs (AMD EPYC).", "Together these used 12 vCPU-minutes."]}}